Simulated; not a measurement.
{"formula": "SnGe3Br8", "space_group": "R-3m", "property": "effective masses", "method": {"name": "r²SCAN+rVV10 without spin–orbit coupling or phonons, as the bare bands' conductivity masses, averaged over each edge's carriers at 300 K", "program": "The DFT code and BoltzTraP2 26.3.1", "known_error": "In our tests against HSE06 with spin–orbit coupling, r²SCAN's mean masses were 8% off for the electrons of 12 semiconductors and 13% off for the holes of nine, which were mostly too light."}, "notes": ["A carrier's mass is the harmonic mean over directions.", "The distance to the next band is the least at one k-point, among the states within 0.1 eV of the edge.", "Spin–orbit coupling on its heavy atoms can change the masses markedly.", "Coordinates of k are in the reciprocal axes of the conventional cell.", "The remaining notes are on the crystal's structure and ground state.", "The gap of a halide in r²SCAN+rVV10 is typically 25 to 35% too narrow, by our tests."], "values": {"electron_mass_mₑ": 0.43, "electron_masses_by_direction_mₑ": {"in the ab plane": 0.31, "along c": 1.9}, "electron_density_of_states_mass_mₑ": 0.53, "effective_density_of_conduction_states_at_300_K_per_cm3": 9.7e+18, "conduction_bottom_at": "zone-boundary point k = (0, 0, 1.5)", "distance_to_the_next_conduction_band_eV": 0.85, "hole_mass_mₑ": 2.3, "hole_masses_by_direction_mₑ": {"in the ab plane": 2.0, "along c": 3.7}, "hole_density_of_states_mass_mₑ": 7.5, "effective_density_of_valence_states_at_300_K_per_cm3": 5.2e+20, "valence_top_at": "near k = (0.2, 0.4, 1)", "distance_to_the_next_valence_band_eV": 0.32}, "structure": {"cell": {"a": 8.143, "c": 19.095}, "sites": [["Sn", "3a", 0, 0, 0], ["Ge", "9e", 0.5, 0, 0], ["Br", "6c", 0, 0, 0.25], ["Br", "18h", 0.1585, 0.8415, 0.581]], "relaxed_in": "r²SCAN+rVV10", "starting_structure": "a calculated one from the Alexandria database"}, "ground_state": {"method": "r²SCAN+rVV10", "program": "dft", "energy_above_hull_meV_per_atom": 32, "magnetic_order": "none"}, "notes_on_the_results": {"notes": ["The remaining notes are on the crystal's structure and ground state.", "The crystal's relaxation began in space group C2/m with 12 atoms in the primitive cell, and ended within 0.03 Å of the higher symmetry of space group R-3m."]}, "run_times": {"this_property": ["r²SCAN+rVV10 single point with band energies, 2 runs (12 atoms, 3×3×3 k-mesh): 9 s (bands at 26 k-points) and 9 s (bands at 1 k-point) on 4 vCPUs (Intel Xeon).", "r²SCAN+rVV10 single point with band energies, 4 runs (12 atoms, 3×3×3 k-mesh): from 7 s (bands at 171 k-points) to 34 s (bands at 320 k-points) on 16 vCPUs (Intel Xeon), summing to 73 s.", "BoltzTraP2, band interpolation and Boltzmann transport (12 atoms, 4 bands, 375 irreducible k-points): 5 s on 4 vCPUs (AMD EPYC).", "Together these used 21 vCPU-minutes."]}}